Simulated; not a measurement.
{"formula": "Y2ScN3", "space_group": "P-3m1", "property": "point defect", "of": {"defect": "Zr on Y's site"}, "method": {"name": "HSE06 supercell at one k-point, with the atoms held where r²SCAN left them after a search in PBEsol, and corrected for its size", "program": "VASP 6.6.1, with our DFT code for the band gap and the permittivities, and pydefect 0.10.1 for the correction", "known_error": "Twenty donors' levels were 0.13 eV from measured ones on average, but the eight deeper than 0.1 eV were 0.3 off and the worst 1.2."}, "notes": ["Charges from +1 to −1 were calculated, in a supercell of 54 atoms whose images lie 10.1 Å apart. There, at one mean-value k-point, away from Γ, VASP relaxed ten defect structures with PBEsol, and then, with r²SCAN, the best at each charge that the defect held. A relaxation stops, often at its first step in the second functional, once it is predicted to gain under 4 meV more in the first or 8 meV in the second, and that gain is counted. One that runs out of steps may have up to 50 meV left. The size correction (after Kumagai and Oba) uses a static permittivity of 67 to 70 by axis.", "Only the nearest neighbours are listed, so longer bonds may be left out.", "A shallow level's depth isn't the hybrid's own, since the model takes its mass and permittivity from the study in r²SCAN."], "caution": "Some of these results are doubtful; see the notes after them.", "structure": {"cell": {"a": 3.373, "c": 8.256}, "sites": [["Y", "2d", "1/3", "2/3", 0.3266], ["Sc", "1a", 0, 0, 0], ["N", "1b", 0, 0, 0.5], ["N", "2d", "1/3", "2/3", 0.8458]], "relaxed_in": "r²SCAN", "starting_structure": "a calculated one from the Open Quantum Materials Database"}, "values": {"host_band_gap_eV": 0.99, "stable_charges": [1, 0], "further_charges_may_be_stable": true, "transition_levels": [{"charges": "+1/0", "above_valence_band_eV": 0.99, "below_conduction_band_eV": 0.0, "kind": "shallow donor"}]}, "ground_state": {"method": "r²SCAN", "program": "our DFT code", "energy_above_hull_meV_per_atom": 51, "magnetic_order": "none"}, "notes_on_the_results": {"notes": ["VASP then ran HSE06 on two of the defect's structures and on the perfect cell, with the atoms held. Those are the states that were stable in r²SCAN or might become so, with any other spin that lay lowest in PBEsol but that neither of the two could hold, and the hybrid hasn't tested any other charge. The valence-band top is the perfect cell's highest level, moved by r²SCAN's step from its k-point to the true top, and the gap of 1.0 eV is HSE06's by our DFT code.", "As the Fermi level rises through the gap, the defect's charge goes from +1 to 0. (+1/0) is shallow: no deeper state of its electron was found, and a hydrogen-like model with a calculated band mass of 0.24 free-electron masses binds it by under 0.01 eV. No negative state was found to be stable in the gap.", "Counting from the valence-band top, the study from r²SCAN's energies, in the same gap, has (+1/0) shallow, under 0.01 eV from the conduction-band bottom by a hydrogen-like model.", "At a charge of +1, it has 6 N at 2.30 Å, where Y had 6 N at 2.41 Å.", "In HSE06 some of the charge is in a band at a charge of 0, so that state is left out.", "Where Zr has a partly filled d or f shell, its levels are less sure, since its structures and spins come from semilocal functionals, and a hybrid too can misplace such a shell. At a charge of −1 the extra electrons spread widely from each of the search's usual starting structures that settled in PBEsol, whose conduction band lies too low. So four distorted starting structures were relaxed again at a k-point where that band lies 0.19 eV higher. None gave a settled structure with those electrons localised in the gap. A DX centre isn't ruled out.", "These further numbers aren't settled. A state at a charge of 0 isn't counted, since some of the charge is in a band. If it is counted, then by HSE06's own states, at +1 and 0, (+1/0) lies 1.07 eV inside the conduction band. The energy of so spread an electron depends on the cell. At its one k-point, the perfect crystal's lowest empty level lies 1.36 eV above the conduction-band bottom, and the electron gains up to 0.18 eV by exchange with itself.", "The remaining notes are on the crystal's structure and ground state.", "In r²SCAN, a gap as narrow as this crystal's is often half the real one, or less."]}, "run_times": {"this_property": ["Our DFT code, r²SCAN single point (6 atoms, 144 k-points): 4 s on 4 vCPUs (Intel Xeon 6975P-C).", "Our DFT code, HSE06 single point with band energies (6 atoms, 243 k-points, bands at 1 k-point): 21 s on 16 vCPUs (AMD EPYC).", "Our DFT code, r²SCAN single point with band energies (6 atoms, 243 k-points, bands at 4 k-points): 7 s on 4 vCPUs (Intel Xeon Platinum 8488C).", "Our DFT code, r²SCAN DFPT Γ-point phonons, permittivity and Born charges with their ground state (6 atoms, 243 k-points, 1,125-point k-mesh for the density and further k-points of its own for the field's response): 87 s on 4 vCPUs (AMD EPYC 9R45).", "pydefect, finite-size charge corrections, 10 runs: 1 to 3 s each on 4 vCPUs (AMD EPYC), summing to 19 s.", "Its runs, timed or not, include those on the perfect crystal, and the semilocal search for the defect's structures."]}}